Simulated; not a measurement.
{"formula": "Sr3TeS2", "space_group": "Immm", "property": "point defect", "of": {"defect": "Li on Sr's site", "site": ["Sr", "2a", 0, 0, 0]}, "method": {"name": "DD-RSH-CAM supercell at one k-point, with the atoms held where r²SCAN+rVV10 left them after a search in PBEsol, and corrected for its size", "program": "VASP 6.6.1, with our DFT code for the band gap and the permittivities, and pydefect 0.10.1 for the correction", "known_error": "Four deep acceptors' levels were 0.4 to 1.2 eV deeper than measured."}, "notes": ["Charges from +1 to −1 were calculated, in a supercell of 48 atoms whose images lie 10.8 Å apart. There, at one mean-value k-point, away from Γ, VASP relaxed eleven defect structures with PBEsol, and then, with r²SCAN+rVV10, the best at each charge that the defect held. A relaxation stops, often at its first step in the second functional, once it is predicted to gain under 4 meV more in the first or 8 meV in the second, and that gain is counted. One that runs out of steps may have up to 50 meV left. The size correction (after Kumagai and Oba) uses a static permittivity of 10.6 to 14.2 by axis. Of two sites it is on the one that is lowest at a charge of −1, by 0.07 eV in PBEsol. Its other charges were started only there, and on another site its levels may differ.", "Only the nearest neighbours are listed, so longer bonds may be left out.", "The remaining notes are on the crystal's structure and ground state.", "The gap in r²SCAN+rVV10 is typically 20 to 30% too narrow, by our tests.", "With spin–orbit coupling a gap in r²SCAN+rVV10 is usually too narrow, so it needn't be nearer the real one than the gap without."], "structure": {"cell": {"a": 4.384, "b": 6.296, "c": 13.246}, "sites": [["Sr", "2a", 0, 0, 0], ["Sr", "4i", 0, 0, 0.3176], ["Te", "2d", 0.5, 0, 0.5], ["S", "4j", 0.5, 0, 0.165]], "relaxed_in": "r²SCAN+rVV10", "starting_structure": "a calculated one from the Alexandria database"}, "values": {"host_band_gap_eV": 3.27, "stable_charges": [0, -1], "further_charges_may_be_stable": true, "transition_levels": [{"charges": "0/-1", "above_valence_band_eV": 0.37, "below_conduction_band_eV": 2.9}]}, "ground_state": {"method": "r²SCAN+rVV10", "program": "our DFT code", "energy_above_hull_meV_per_atom": 55, "magnetic_order": "none"}, "notes_on_the_results": {"notes": ["VASP then ran DD-RSH-CAM on three of the defect's structures and on the perfect cell, with the atoms held. Those are the states that were stable in r²SCAN or might become so, and the hybrid hasn't tested any other charge. The valence-band top is the perfect cell's highest level, moved by r²SCAN's step from its k-point to the true top, and the gap of 3.3 eV is DD-RSH-CAM's by our DFT code. These values leave out spin–orbit coupling, which narrows the ground state's gap by 0.10 eV. DD-RSH-CAM's share of exact exchange falls from 100% at short range to 21% at long range, which is the inverse of the crystal's electronic permittivity, and is half way between at 0.4 Å.", "As the Fermi level rises through the gap, the defect's charge goes from 0 to −1. (0/−1) lies 0.37 eV above the valence-band top and 2.90 eV below the conduction-band bottom. No positive state was found to be stable in the gap (but no starting structure put a second hole into the first one's distortion).", "Counting from the valence-band top, the study from r²SCAN+rVV10's energies, in HSE06's gap of 2.6 eV, has (0/−1) at 0.34 eV. That puts (0/−1) 2.31 eV below HSE06's conduction-band bottom. That study's energy at a charge of 0 isn't plain r²SCAN's, whose self-interaction tends to spread a carrier. The trapped hole's energy is taken from its orbital, as calculated in the same structure without that carrier.", "At a charge of −1, it has 2 S at 2.64 Å and 2 Te at 3.05 to 3.11 Å, where Sr had 4 S at 3.10 Å and 2 Te at 3.15 Å (of which 2 S are now 3.83 Å away), and lies 0.8 Å off the site. At a charge of 0, with one unpaired electron and 73% of the atoms' spin on two Te, it has 2 S at 2.60 Å and 2 Te at 2.99 to 3.07 Å, where Sr had 4 S at 3.10 Å and 2 Te at 3.15 Å (of which 2 S are now 3.86 Å away), and lies 0.8 Å off the site.", "With self-interaction taken out, the study in r²SCAN traps a hole 0.34 eV from the valence-band top, at a charge of 0. Methods can differ by half an eV or more on such a carrier, even on one structure."]}, "run_times": {"this_property": ["Our DFT code, r²SCAN DFPT permittivity and Born charges with their ground state (6 atoms, 72 k-points, further k-points of its own for the field's response): 85 s on 4 vCPUs (Intel Xeon).", "Our DFT code, RPA@r²SCAN dielectric matrix at one q-point with its ground state (6 atoms, 4 k-points, 763 empty bands, 150 eV screening cutoff): 16 s on 16 vCPUs (Intel Xeon).", "Our DFT code, DD-RSH-CAM single point (6 atoms, 48 k-points): 31 s on 16 vCPUs (Intel Xeon).", "Our DFT code, DD-RSH-CAM's screened stand-in single point with band energies (6 atoms, 48 k-points, bands at 2 k-points): 60 s on 16 vCPUs (Intel Xeon).", "Our DFT code, r²SCAN single point, 2 runs (6 atoms): 6 s (48 k-points) and 10 s (192 k-points) on 4 vCPUs (AMD EPYC).", "Our DFT code, r²SCAN single point with band energies, 3 runs (6 atoms): from 8 s (48 k-points, bands at 24 k-points) to 13 s (48 k-points, bands at 78 k-points) on 4 vCPUs, summing to 31 s.", "Our DFT code, HSE06 single point with band energies (6 atoms, 48 k-points, bands at 2 k-points): 45 s on 16 vCPUs (Intel Xeon).", "Our DFT code, r²SCAN DFPT Γ-point phonons, permittivity and Born charges with their ground state (6 atoms, 72 k-points, further k-points of its own for the field's response): 37 s on 16 vCPUs (Intel Xeon).", "pydefect, finite-size charge corrections, 21 runs: 2 to 4 s each on 4 vCPUs, summing to 59 s.", "Its runs, timed or not, include those on the perfect crystal, and the semilocal search for the defect's structures."]}}